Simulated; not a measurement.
{"property": "adsorption energy", "adsorbate": "SiH3(NMe2)", "adsorbate_name": "(dimethylamino)silane", "adsorbate_formula": "C2H9NSi", "surface": "α-quartz SiO₂(0001) with 9.7 geminal silanols per nm²", "series": ["Adsorption of the dimethylaminosilanes on α-quartz SiO₂(0001) with 9.7 geminal silanols per nm², changing the number of amino groups", "Adsorption of the monoaminosilanes on α-quartz SiO₂(0001) with 9.7 geminal silanols per nm², changing the amino group", "Adsorption of SiH3(NMe2) on hydroxylated SiO₂, changing its form and face", "Adsorption of SiH3(NMe2) on α-quartz SiO₂(0001), changing how the surface is ended"], "definition": "The energy of the slab with one adsorbate, less those of the relaxed clean slab and the free adsorbate, so that a negative one means binding. It has no zero-point, thermal or spin–orbit term.", "method": "Plane-wave PAW DFT, with a dipole correction and Gaussian smearing of 0.01 eV, extrapolated to none. r²SCAN+rVV10 relaxed the slabs at a cutoff of 570 eV with the Γ point. rev-vdW-DF2, RPBE-D3, HSE06-D3 and ωB97M-V are self-consistent single points on those structures, at 510 eV (570 for ωB97M-V). D3 is the dftd3 library's, with zero damping for RPBE and Becke–Johnson damping for HSE06. The free adsorbate is in a box, at Γ, relaxed from a conformer that the learned potential OrbMol chose. The DFT code's cutoffs are the middle of a smooth edge, and its single points have its search for lower electronic states. The slab's runs have no spin, and that with the adsorbate was tested for a magnetic state.", "slab": "The slab was cut from the bulk crystal, with five planes of Si. Its lowest layers are held at the bulk's places, and their cut bonds are capped with OH. Its top was annealed with the learned potential PET-MAD-S 1.6, and r²SCAN+rVV10 then chose among several forms. Its cell has 35 Si, 84 O and 28 H, and one adsorbate on one side, which is 0.70 per nm².", "search": "The learned potential PET-MAD with D3 and another learned potential proposed poses from 240 starts and 48 further moves. DFT took a few steps in 10 trials, and went on to relax 4. The search was for the whole molecule, and didn't look for its reactions, whose products may lie much lower. Starts were put in contact, so a barrier may lie between the gas and a structure here.", "known_errors": "Against 14 measured energies of small molecules on hydroxylated silica, r²SCAN+rVV10 failed our check. It missed them by 0.51 eV on average (95% of their mean), mostly binding too strongly, and changes between like cases by 0.30 eV (326%). The other methods' errors in the energies were 83% in rev-vdW-DF2, 78% in RPBE-D3, 101% in HSE06-D3 and 93% in ωB97M-V. All but one of those cases set a powder against the best site of a small patch of glass, which has deep hollows and strained Si. They leave out additions across a Si–O bond, by a rule made after the first results. On quartz, the one crystal, r²SCAN+rVV10's error was 5%. None of those adsorbates had Si. In 76 adsorptions of molecules on silicon and, less often, its oxide and nitride, mostly weak ones, the mean differences from our values corrected to CCSD(T) were 8% (0.05 eV) for r²SCAN+rVV10, 10% for rev-vdW-DF2, 12% for ωB97M-V, 15% for RPBE-D3 and 17% for HSE06-D3. In 70 random cases, two searches that were at least as thorough as this one differed by over 0.05 eV in five (by up to 1.2 eV, or about 50%), and in a sixth only one of them found a minimum with the molecule whole. So a lower structure is missed in a few per cent or more. In 25 cases, 1.3 to 2 times the area moved the energy by 0.02 eV on average (1%), and 0.19 at most. In 27 cases on nine crystalline faces, a slab half as thick again moved it by 0.01 eV on average (1%) and 0.08 at most, but on rutile TiO₂(110) the thickness moved it by up to 0.3 eV (12%).", "adsorption_energy_eV": {"r²SCAN+rVV10": -0.58, "rev-vdW-DF2": -0.54, "RPBE-D3": -0.5, "HSE06-D3": -0.58, "ωB97M-V": -0.53}, "agreement": "The 5 functionals agree on the sign. They span 0.08 eV, or 14% of r²SCAN+rVV10's value.", "log10_of_the_desorption_rate_per_s": {"about": "Only an estimate, which takes the binding energy for the barrier. Its prefactor of 1e16 per second is assumed, and could be off by two or three powers of ten. Each 0.1 eV of error in the energy is about another, and r²SCAN+rVV10 mostly binds too strongly, so the true rate is probably higher, and may lie outside the range. A reaction may come first.", "150 °C": {"r²SCAN+rVV10": 9, "range_over_the_functionals": [9, 10]}, "300 °C": {"r²SCAN+rVV10": 11, "range_over_the_functionals": [11, 12]}}, "in_r²SCAN+rVV10": {"geometry": {"about": "A bond here is a distance within 0.4 Å of the sum of two covalent radii, or 0.3 Å with H.", "binding": "No atom of it is within bonding distance of the surface. It accepts 1 hydrogen bond.", "hydrogen_bonds_ang": [{"surface O–H···N": 1.61}], "height_of_its_lowest_C_over_the_outermost_O_ang": 2.35, "its_most_changed_bonds_free_and_adsorbed_ang": {"Si–N": [[1.717, 1.761]], "C–N": [[1.45, 1.47], [1.45, 1.468]]}, "largest_move_in_the_slab_but_for_H_ang": {"O": 0.22}, "shortest_distance_to_its_periodic_images_ang": 8.22}, "parts_of_the_energy_eV": {"straining_the_slab": 0.32, "straining_the_adsorbate": 0.12, "joining_the_two_in_those_shapes": -1.02}, "rVV10's_term_within_the_whole_eV": -0.26, "bader_charges_e": {"net_on_the_adsorbate's_atoms": 0.1, "at_its_closest_bonds_before_and_after": {"surface H (which had bonds to 1 O)": [0.64, 0.63], "adsorbate N (which had bonds to 2 C and 1 Si)": [-1.54, -1.49]}}, "dipole_of_the_free_adsorbate_debye": 1.03, "shift_of_the_vacuum_level_on_adsorption_eV": -0.55, "other_relaxed_structures": [{"binding": "No atom of it is within bonding distance of the surface, and it has no ordinary hydrogen bond.", "energy_from_the_same_zero_eV": -0.41}], "structure": {"about": "In Å, from the slab's nearest atom, with z along the outward normal.", "cell_ang": [[12.878, 0.0, 0.0], [-6.439, 11.153, 0.0], [0.0, 0.0, 30.0]], "adsorbate": ["Si -1.89 0.63 1.84", "H -3.17 -0.07 1.61", "H -1.76 1.84 1.00", "H -1.78 1.02 3.27", "C 0.68 -0.18 2.19", "N -0.55 -0.45 1.44", "C -0.84 -1.89 1.39", "H 1.52 -0.70 1.72", "H 0.60 -0.50 3.24", "H 0.90 0.89 2.18", "H -0.01 -2.41 0.91", "H -0.97 -2.32 2.40", "H -1.74 -2.08 0.82"], "nearest_atoms_of_the_slab": ["H 0.00 0.00 0.00", "H -3.20 -1.22 -1.03", "O -3.40 -3.01 -0.85", "H 1.61 -2.80 -1.00", "O 0.54 0.35 -0.80", "O -2.76 -0.36 -1.13", "O 1.99 -1.90 -1.07", "H 0.30 -4.72 -0.90", "O 1.25 -4.53 -0.86", "O -4.28 1.89 -0.87", "H 0.77 1.99 -0.96", "Si -2.42 -3.86 -1.86", "O -1.18 -2.93 -2.31", "H -4.35 -3.23 -0.89", "O -2.10 1.81 -2.33", "H -3.92 3.60 -0.97", "Si -3.38 0.94 -1.86", "Si 1.31 -0.63 -1.82", "H -1.52 4.83 -0.85", "O -1.67 -5.10 -1.14", "H -5.23 1.69 -0.86", "H 4.00 -1.56 -0.86", "O 1.12 2.90 -1.10", "O -3.52 4.48 -1.12", "O -0.57 5.03 -0.84"]}}, "orbital_levels_from_the_vacuum_eV": {"about": "A thin slab's edges differ from a thick crystal's, and may be those of either face. An empty level within 1.2 eV of the vacuum is left out.", "r²SCAN+rVV10": {"clean_slab_over_the_whole_zone": {"highest_filled": -8.37, "lowest_empty": -1.91}, "free_adsorbate": {"highest_filled": -5.36}, "with_the_adsorbate_on_the_mesh": {"highest_filled": -6.31, "lowest_empty": -1.37, "shares_of_those_on_the_adsorbate": [0.83, 0.03]}}, "HSE06": {"clean_slab_over_the_whole_zone": {"highest_filled": -9.29, "lowest_empty": -1.64}, "free_adsorbate": {"highest_filled": -6.06}, "with_the_adsorbate_on_the_mesh": {"highest_filled": -6.99, "shares_of_those_on_the_adsorbate": [0.83]}}}, "runs_below": "They are those on the slab with its adsorbate, and any that ran out of memory. The references' had like inputs, and are left out with their warnings. The first steps were stopped after six on purpose, which the DFT code can call a failure.", "run_times": ["relaxations with a learned potential, and not DFT (160 atoms): 23 s on one shared H100.", "search for poses with the learned potential PET-MAD-S 1.6.0 and D3 (160 atoms): 1,388 s on 16 vCPUs (Intel Xeon).", "r²SCAN+rVV10 first steps from several poses in the DFT code, 3 runs (160 atoms): 195 to 667 s each on 8 vCPUs (AMD EPYC).", "r²SCAN+rVV10 relaxation, 4 runs (160 atoms): 110 to 281 s each on 8 vCPUs (AMD EPYC).", "r²SCAN+rVV10 single point, 3 runs (160 atoms): 190 to 291 s each on 8 vCPUs (AMD EPYC).", "rev-vdW-DF2 and RPBE single points (160 atoms): 56 s on 8 vCPUs (AMD EPYC).", "HSE06 single point (160 atoms): 22 s on one H200.", "ωB97M-V single point (160 atoms): 26 s on one H100."]}